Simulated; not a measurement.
{"formula": "Rb2MgZnF6", "space_group": "P4/mmm", "property": "band gap", "method": {"name": "HSE06, without phonons or spin–orbit coupling, but for the values that name the coupling", "program": "dft"}, "values": {"band_gap_eV": 7.67, "gap_type": "indirect", "valence_top_at": "A", "conduction_bottom_at": "Γ", "least_direct_gap_eV": 8.16, "least_direct_gap_at": "Γ", "band_gap_with_spin_orbit_eV": 7.67}, "structure": {"cell": {"a": 5.776, "c": 4.083}, "sites": [["Rb", "2e", 0, 0.5, 0.5], ["Mg", "1a", 0, 0, 0], ["Zn", "1c", 0.5, 0.5, 0], ["F", "1b", 0, 0, 0.5], ["F", "1d", 0.5, 0.5, 0.5], ["F", "4j", 0.2472, 0.2472, 0]], "relaxed_in": "r²SCAN", "starting_structure": "a calculated one, made by putting other elements into a structure from the Materials Project or the Crystallography Open Database and relaxing it with the learned potential PET-OMat"}, "ground_state": {"method": "r²SCAN", "program": "dft", "energy_above_hull_meV_per_atom": 1, "band_gap_eV": 5.99, "magnetic_order": "none"}, "notes_on_the_results": {"notes": ["Spin–orbit coupling doesn't change the gap in r²SCAN on this structure, and so is taken not to change HSE06's."], "on_the_method": {"known_error": "In our tests on 19 halides to which it gave over 6 eV, HSE06 was 2 eV narrower than the measured gap on average."}}, "run_times": {"this_property": ["HSE06 single point with band energies (10 atoms, 54 k-points, bands at 3 k-points): 11 s on 16 vCPUs (AMD EPYC).", "r²SCAN+SOC single point with band energies (10 atoms, 72 k-points, with a search for the band edges over many further k-points): 6 s on 16 vCPUs (AMD EPYC).", "Together these used 4.5 vCPU-minutes.", "Of these, the runs added for a study of the band edges with spin–orbit coupling (methods run: r²SCAN+SOC) used 96 vCPU-seconds.", "A calculation may also rest on runs that weren't added for it."]}}